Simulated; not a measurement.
{"formula": "Ge3Se4", "space_group": "C2/m", "property": "phonon spectrum", "method": {"name": "harmonic phonons by finite displacements in r²SCAN", "program": "Our DFT code for the forces and phonopy 4.13 for the interpolation, with our own scripts for the force constants and sums", "known_error": "In our tests of r²SCAN, 11 of 136 crystals with a measured structure had an imaginary mode, and in 7 crystals whose lowest mode was at 20i to 73i cm⁻¹, VASP's lay within 9 cm⁻¹ of it."}, "notes": ["The force constants are from frozen waves at 6 distinct wavevectors, on a superlattice that is at least 7 Å across.", "The electrons are smeared by 0.15 eV, which weakens any anomaly that comes from the Fermi surface.", "The zone's boundary is listed only where a wave doubles the cell.", "In a metal an imaginary mode can depend on the functional: in our test on a compound without moments, one of about 70i cm⁻¹ in r²SCAN was a real 75 in PBEsol.", "The k-points can move a metal's low modes far: in our tests a denser mesh raised one by half in one metal, and made a large imaginary one real in another.", "The dispersion's lines are in the reciprocal axes of the conventional cell, and run from Γ up to the wave that doubles the primitive cell. A point with * is interpolated, which is least sure for the lowest branches, and can make a real mode imaginary. On a superlattice under 10 Å across, a low mode with * can be off by half or more, as one was in our test of HfVGe.", "A negative frequency is an imaginary one.", "Wavevectors q are in the reciprocal axes of the conventional cell."], "caution": "Some of these results are doubtful; see the notes after them.", "structure": {"cell": {"a": 14.49, "b": 3.759, "c": 6.601, "beta": 116.31}, "sites": [["Ge", "2a", 0, 0, 0], ["Ge", "4i", 0.261, 0, 0.2813], ["Se", "4i", 0.126, 0, 0.4556], ["Se", "4i", 0.3742, 0, 0.0332]], "relaxed_in": "r²SCAN", "starting_structure": "a calculated one from the Alexandria database"}, "values": {"has_imaginary_modes": true, "most_imaginary_frequency_cm-1": -50, "most_imaginary_at": "q = (1, 0, 1/2)", "highest_frequency_cm-1": 242, "optical_frequencies_at_gamma_cm-1": [48, 53, 77, 82, 84, 89, 104, 116, 118, 120, 125, 128, 142, 147, 158, 160, 203, 242], "frequencies_at_zone_boundary_cm-1": {"q = (1, 0, 1/2)": [-50, 20, 38, 49, 70, 75, 87, 88, 95, 96, 106, 118, 121, 125, 128, 146, 158, 162, 165, 196, 215], "q = (1, 0, 0)": [-50, 30, 39, 52, 58, 68, 75, 79, 101, 105, 107, 118, 119, 127, 131, 136, 154, 162, 162, 214, 225], "q = (1/2, 1/2, 0)": [23, 59, 73, 80, 90, 90, 96, 98, 101, 110, 116, 120, 121, 134, 134, 140, 154, 158, 164, 182, 189], "q = (1/2, 1/2, 1/2)": [30, 63, 74, 80, 84, 93, 97, 100, 107, 110, 113, 120, 123, 131, 137, 141, 144, 155, 157, 193, 211], "q = (0, 0, 1/2)": [36, 37, 51, 56, 66, 74, 77, 78, 97, 100, 109, 110, 115, 123, 136, 141, 160, 164, 178, 197, 210]}, "dispersion_cm-1": {"(ζ, 0, 0)": {"ζ = 0": [0, 0, 0, 48, 53, 77, 82, 84, 89, 104, 116, 119, 120, 125, 128, 142, 147, 158, 160, 203, 242], "ζ = 1/4*": [12, 14, 24, 52, 53, 73, 76, 80, 93, 105, 113, 119, 119, 127, 128, 138, 151, 159, 160, 203, 241], "ζ = 1/2*": [14, 24, 39, 48, 52, 69, 75, 77, 97, 106, 111, 115, 118, 125, 132, 136, 154, 160, 161, 206, 236], "ζ = 3/4*": [-38, 29, 37, 52, 55, 69, 75, 78, 100, 107, 107, 118, 118, 125, 133, 135, 154, 161, 162, 211, 229], "ζ = 1": [-50, 30, 39, 52, 58, 68, 75, 79, 101, 105, 107, 118, 119, 127, 131, 136, 154, 162, 162, 214, 225]}, "(0, ζ, 0)": {"ζ = 0": [0, 0, 0, 48, 53, 77, 82, 84, 89, 104, 116, 119, 120, 125, 128, 142, 147, 158, 160, 203, 242], "ζ = 1/4*": [-18, 39, 56, 71, 76, 87, 89, 96, 105, 110, 113, 116, 126, 130, 131, 137, 148, 165, 169, 184, 209], "ζ = 1/2*": [29, 68, 73, 75, 87, 90, 96, 98, 101, 110, 115, 123, 128, 128, 134, 138, 156, 157, 162, 185, 187], "ζ = 3/4*": [28, 43, 54, 76, 84, 90, 95, 104, 105, 110, 116, 116, 122, 125, 132, 138, 143, 163, 168, 184, 197], "ζ = 1": [-50, 30, 39, 52, 58, 68, 75, 79, 101, 105, 107, 118, 119, 127, 131, 136, 154, 162, 162, 214, 225]}, "(0, 0, ζ)": {"ζ = 0": [0, 0, 0, 48, 53, 77, 82, 84, 89, 104, 116, 119, 120, 125, 128, 142, 147, 158, 160, 203, 242], "ζ = 1/8*": [15, 16, 23, 49, 53, 74, 78, 85, 94, 103, 117, 117, 119, 124, 128, 142, 149, 158, 161, 203, 239], "ζ = 1/4*": [27, 31, 41, 54, 55, 66, 78, 83, 99, 101, 114, 115, 116, 125, 130, 143, 155, 159, 162, 205, 228], "ζ = 3/8*": [35, 38, 48, 55, 62, 70, 77, 78, 99, 100, 111, 111, 114, 125, 134, 142, 160, 163, 167, 204, 214], "ζ = 1/2": [36, 37, 51, 56, 66, 74, 77, 78, 97, 100, 109, 110, 115, 123, 136, 141, 160, 164, 178, 197, 210]}}, "density_of_states": {"bin_width_cm-1": 20, "percent_of_modes": [1, 4, 7, 10, 15, 19, 15, 11, 7, 6, 3, 1, 0], "percent_imaginary": 1.1}, "mean_frequency_cm-1": null, "zero_point_energy_meV_per_atom": null, "vibrational_entropy_J_per_K_mol_atoms": null, "isochoric_heat_capacity_J_per_K_mol_atoms": null}, "ground_state": {"method": "r²SCAN", "program": "our DFT code", "energy_above_hull_meV_per_atom": 133, "magnetic_order": "none"}, "notes_on_the_results": {"notes": ["The imaginary modes weren't calculated again with more k-points, although too few can make one where the bands are steep.", "There are imaginary modes at 2 of the 6 wavevectors that were calculated. The lowest calculated mode is 50i cm⁻¹ at q = (1, 0, 1/2). It has 54% of its kinetic energy on Se and 46% on Ge. So the crystal, as calculated, would distort at 0 K, unless zero-point motion prevents it. Heat can make such a structure stable, which harmonic phonons can't show.", "The sums over the modes don't count as values, since they need every mode to be real. With every imaginary mode, which is 1.1% of all, taken as a real one of the same size, the sums over the zone give a mean frequency of 113 cm⁻¹, a zero-point energy of 21.1 meV per atom, and at 298 K an entropy of 43.1 and a heat capacity of 24.2 J/(K·mol of atoms)."]}, "run_times": {"this_property": ["Our DFT code, r²SCAN single point, 65 runs: from 15 s (7 atoms, 640 k-points) to 2.6 min (14 atoms, 320 k-points) on 16 vCPUs, summing to 63 min.", "phonopy, phonon spectrum and thermal properties from given force constants (7 atoms): 2 s on 4 vCPUs (AMD EPYC).", "phonopy, phonon density of states from given force constants (7 atoms): 2 s on 4 vCPUs (AMD EPYC).", "phonopy, phonon dispersion from given force constants (7 atoms): 2 s on 4 vCPUs (AMD EPYC).", "Together these used 17 vCPU-hours."]}}